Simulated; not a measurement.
{"formula": "Zr5Ga3S", "space_group": "P6_3/mcm", "property": "optical response and colour of a metal", "method": {"name": "r²SCAN", "program": "dft", "known_error": "In our tests on 21 metals, its reflectance near 633 nm missed the measured one by 4 percentage points in the median, but by 19 to 28 in copper, TiN and AuAl₂, and in an earlier test by 38 in VN."}, "notes": ["The spectrum is that of independent particles, without local fields or spin–orbit coupling. The free electrons' damping isn't calculated, but taken as 0.1 eV. The transitions between bands are smeared by 0.1 eV, and their lifetimes, which would smooth peaks and dips, are left out.", "A reflectance is a flat surface's at normal incidence, and the colour is that of its mirror reflection in daylight. They and ε are means over polarisations. The film is free-standing and has that mean ε, and the sunlight is AM1.5G. The sphere is far smaller than the wavelength, and a value for a range is a mean over photon energy.", "The lowest plasmon is taken as the first energy at which ε₁ rises through zero with an ε₂ under 2, or under 5 if that zero is sharp. The strongest peak of energy loss can lie far higher. Over 8 eV ε₁ often grazes zero, so the plasmon can be many eV wide, and another zero could have counted. Its energy hasn't been tested against measurement."], "structure": {"cell": {"a": 8.189, "c": 5.969}, "sites": [["Zr", "4d", "1/3", "2/3", 0], ["Zr", "6g", 0.255, 0, 0.25], ["Ga", "6g", 0.6029, 0, 0.25], ["S", "2b", 0, 0, 0]], "relaxed_in": "r²SCAN", "starting_structure": "a guess, made by putting other elements into another crystal's structure, and relaxing or resizing it with learned potentials"}, "values": {"unscreened_plasma_energy_of_free_electrons_eV": 2.35, "least_unscreened_plasma_energy_over_polarisations_eV": 2.18, "polarisation_of_plasmon_and_onset": "along c", "lowest_plasmon_eV": 17.03, "interband_onset_eV": null, "reflectance_percent": {"450 nm": 45, "550 nm": 49, "633 nm": 51, "650 nm": 51}, "permittivity_at_633_nm": {"ε1": 3.6, "ε2": 20}, "interband_ε2": {"0.5 eV": 55, "0.75 eV": 32, "1 eV": 25, "1.25 eV": 25, "1.5 eV": 25, "2 eV": 20, "3 eV": 13, "5 eV": 12}, "colour_CIELAB": {"L*": 76, "a*": 1, "b*": 4, "C*": 4}, "sunlight_absorbed_by_an_opaque_piece_percent": 48, "daylight_through_a_10_nm_film_percent": 26, "width_of_hyperbolic_range_eV": 0.0, "absorption_of_a_small_sphere_in_water_um2_per_um3": {"400 to 700 nm": 15, "700 to 1350 nm": 4.8}, "mean_interband_ε2_from_800_to_2500_nm": 30}, "ground_state": {"method": "r²SCAN", "program": "dft", "energy_above_hull_meV_per_atom": 0, "magnetic_order": "none"}, "notes_on_the_results": {"notes": ["The free electrons' plasma energy is 2.35 eV (2.2 across c and 2.7 along c). The plasmon is given for light polarised along c, where the crystal conducts best. That polarisation's ε₁ first rises through zero at 0.36 eV, but with an ε₂ of 61 that is too damped to count as a plasmon. The lowest zero that is sharp, or has little loss, is the plasmon at 17.03 eV.", "Up to 8 eV, the mean ε₂ of the transitions between bands has a local peak of 12 at 5.2 eV. For light polarised along c, the ε₂ of the transitions between bands is already over 1 at 0.3 eV, the lowest energy that is looked at, so no onset is given. A clear window, in which it stays under 1 just above the plasmon, is looked for only where the plasmon lies under 5 eV.", "At 633 nm, depending on the polarisation, it reflects 53% across c and 48% along c, a contrast of 5 points.", "The absorption of a small sphere of it in water has no strong, clear peak between 0.5 and 5 eV, but rises to 39 μm² per μm³ by 5 eV. The sphere's plasmon needs ε₁ near −3.5 and a small ε₂.", "From 0.58 eV to 0.84 eV, ε₁ is negative for one polarisation and positive for another, and that is the widest of several such stretches. But to count as hyperbolic it has to be larger in size than ε₂ in both, and no such range is 0.05 eV wide. Within that stretch it comes nearest at 0.75 eV, where ε is 9.7 + 32i across c and −9.9 + 34i along c."]}, "run_times": {"this_property": ["r²SCAN single point with independent-particle optics (18 atoms, 216 k-points, 257 bands, k·p interpolation between the k-points): 2.3 min on 4 vCPUs (AMD EPYC)."]}}